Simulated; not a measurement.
{"formula": "La2NiPd4Ga3", "space_group": "P-4m2", "property": "electric field gradients and quadrupole couplings", "method": {"name": "r²SCAN", "program": "our DFT code", "known_error": "In our tests on 74 crystals, 83 quadrupole couplings of various elements lay typically 10% from the measured ones, and within 25% four times in five, though small ones can be far off."}, "notes": ["The gradients are for atoms at rest. Vzz is the tensor's principal value of largest size. A coupling is the size of eQVzz/h, for the isotope's tabulated quadrupole moment Q (Stone, IAEA, INDC(NDS)-0833, 2021). A site's number counts its element's sites in the structure's order.", "The gradient at Ni is less sure than the known error says. In our repeats of gradients over 0.3 × 10²¹ V/m² that passed our other checks, our DFT code's and VASP's sizes differed by over a quarter at 17 of 48 sites of Ni and 12 of 44 of Ir, against 4% of all others."], "caution": "Some of these results are doubtful; see the notes after them.", "structure": {"cell": {"a": 4.271, "c": 10.45}, "sites": [["La", "2g", 0, 0.5, 0.2382], ["Ni", "1a", 0, 0, 0], ["Pd", "1c", 0.5, 0.5, 0.5], ["Pd", "1d", 0, 0, 0.5], ["Pd", "2g", 0, 0.5, 0.8671], ["Ga", "1b", 0.5, 0.5, 0], ["Ga", "2g", 0, 0.5, 0.627]], "relaxed_in": "r²SCAN", "starting_structure": "a calculated one from the Alexandria database"}, "values": {"sites": {"La": {"Vzz_1e21_V_per_m2": -2.23, "asymmetry": 0.85, "isotope": "139La", "quadrupole_coupling_size_MHz": 11.1, "highest_NQR_line_MHz": 2.2}, "Ni": {"Vzz_1e21_V_per_m2": -0.8, "asymmetry": 0.0, "isotope": "61Ni", "quadrupole_coupling_size_MHz": 3.13, "highest_NQR_line_MHz": 1.57}, "Pd1": {"Vzz_1e21_V_per_m2": 3.08, "asymmetry": 0.0, "isotope": "105Pd", "quadrupole_coupling_size_MHz": 49.2, "highest_NQR_line_MHz": 14.8}, "Pd2": {"Vzz_1e21_V_per_m2": 3.13, "asymmetry": 0.0, "isotope": "105Pd", "quadrupole_coupling_size_MHz": 50.0, "highest_NQR_line_MHz": 15.0}, "Pd3": {"Vzz_1e21_V_per_m2": -4.5, "asymmetry": 0.52, "isotope": "105Pd", "quadrupole_coupling_size_MHz": 71.8, "highest_NQR_line_MHz": 20.5}, "Ga1": {"Vzz_1e21_V_per_m2": -3.62, "asymmetry": 0.0, "Vzz_axis": "along c", "isotope": "69Ga", "quadrupole_coupling_size_MHz": 15.0, "highest_NQR_line_MHz": 7.48}, "Ga2": {"Vzz_1e21_V_per_m2": -3.14, "asymmetry": 0.09, "Vzz_axis": "along c (towards a neighbouring Pd)", "isotope": "69Ga", "quadrupole_coupling_size_MHz": 13.0, "highest_NQR_line_MHz": 6.51}}}, "ground_state": {"method": "r²SCAN", "program": "our DFT code", "energy_above_hull_meV_per_atom": 64, "magnetic_order": "none"}, "notes_on_the_results": {"notes": ["By Löwdin's projections, Ga1's p orbital along the axis of Vzz holds 0.80 electrons, and the two across it 0.77 each on average; Ga2's p orbital along the axis of Vzz holds 0.81 electrons, and the two across it 0.75 each on average. These counts move charge from anions to cations, so they compare only between sites with like neighbours, and to about 0.03 electron. In our tests an imbalance of under 0.2 electron followed the gradient poorly.", "The gradient at Pd1, Pd2 and Pd3 is what is left of large parts that cancel. In our repeats of gradients over 0.3 × 10²¹ V/m² that passed our other checks, our DFT code's and VASP's sizes differed by over a quarter at 3 of 36 sites of Pd and 12 of 55 of Pt.", "At La, Ni, Pd1, Pd2 and Pd3, a coarser mesh of k-points may change the gradient by up to a quarter, or by 0.04 × 10²¹ V/m² where it is small.", "Where the asymmetry is near 1, Vzz's sign and axis say little."]}, "run_times": {"this_property": ["Our DFT code, r²SCAN single point with electric field gradients (10 atoms, 2,048 k-points): 50 s on 16 vCPUs (AMD EPYC).", "Our DFT code, r²SCAN single point with electric field gradients (10 atoms, 968 k-points): 72 s on 4 vCPUs (AMD EPYC).", "Our DFT code, r²SCAN single point (10 atoms, 486 k-points): 61 s on 4 vCPUs (AMD EPYC).", "Together these used 22 vCPU-minutes."]}}